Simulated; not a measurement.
{"formula": "Hf2ZrCo4As4", "space_group": "Pm", "property": "plasma frequency and Fermi velocity", "method": {"name": "r²SCAN", "program": "The DFT code and BoltzTraP2 26.3.1", "known_error": "In our tests on 28 metals, its plasma frequencies missed the measured ones by 13% in the median and were mostly too high, most of all in the magnets Fe and FeSn, at 1.7 and 2.6 times the measured."}, "notes": ["BoltzTraP2 interpolated the bands from 448 irreducible k-points. The sums over the Fermi surface are at 300 K, without spin–orbit coupling. The plasma frequency is Drude's, unscreened. All electrons are taken to have one mean free path λ, which isn't calculated. Correlations that make electrons heavier are left out.", "These are the figures of the magnetic order that is given, and can change much with that order.", "The remaining notes are on the crystal's structure and ground state.", "r²SCAN puts the magnetic metals Cr, Fe and Co too low in energy beside many of their compounds, so one that has been made can seem unstable, most of all where that element is among its competing phases.", "r²SCAN can give a metal moments that are too large, or that the real one lacks, and can choose the wrong order."], "caution": "The crystal's structure or ground state is in some doubt; see the notes after the results.", "values": {"plasma_frequency_eV": 1.08, "rms_fermi_velocity_1e5_m_per_s": 1.53, "resistivity_times_mean_free_path_1e-16_ohm_m2": 67.0, "lowest_plasma_frequency_eV": 0.64, "highest_plasma_frequency_eV": 1.31, "resistivity_times_mean_free_path_along_best_axis_1e-16_ohm_m2": 49.3, "resistivity_times_mean_free_path_along_worst_axis_1e-16_ohm_m2": 180}, "structure": {"cell": {"a": 6.326, "b": 3.867, "c": 7.081, "beta": 91.53}, "sites": [["Hf", "1a", 0, 0, 0], ["Hf", "1a", 0.4913, 0, 0.8594], ["Zr", "1b", 0.5228, 0.5, 0.4772], ["Co", "1a", 0.3901, 0, 0.2282], ["Co", "1a", 0.8624, 0, 0.6262], ["Co", "1b", 0.1721, 0.5, 0.7317], ["Co", "1b", 0.6664, 0.5, 0.1127], ["As", "1a", 0.2203, 0, 0.5398], ["As", "1a", 0.7645, 0, 0.302], ["As", "1b", 0.2862, 0.5, 0.0726], ["As", "1b", 0.7898, 0.5, 0.7939]], "relaxed_in": "r²SCAN", "starting_structure": "a calculated one from the Open Quantum Materials Database"}, "ground_state": {"method": "r²SCAN", "program": "dft", "energy_above_hull_meV_per_atom": 80, "magnetic_order": "antiferromagnetic", "kind_of_order_is_decided_in_this_method": false}, "notes_on_the_results": {"notes": ["The plasma frequency is 1.31 eV along b, 1.18 at 2° from the normal to the bc plane and 0.64 at 2° from c, with a root mean square of 1.08. On their own k-mesh, these sums have 0.30 states per eV and atom at the Fermi level.", "The resistivity times λ is 49.3 × 10⁻¹⁶ Ω m² along b, 52.8 normal to the bc plane and 180 along c, with a harmonic mean of 67.0.", "The remaining notes are on the crystal's structure and ground state.", "The magnetic order is undecided, since the lowest states are too close to rank with confidence."]}, "run_times": {"this_property": ["r²SCAN single point with band energies, 6 runs (22 atoms, 256 k-points, spin-polarised): from 3.6 min (bands at 65 k-points) to 16 min (bands at 320 k-points) on 16 vCPUs (Intel Xeon), summing to 56 min.", "BoltzTraP2, band interpolation and Boltzmann transport, 3 runs (22 atoms, 18 bands): from 3 s (65 irreducible k-points) to 7 s (448 irreducible k-points) on 4 vCPUs (AMD EPYC), summing to 13 s.", "Together these used 15 vCPU-hours."]}}